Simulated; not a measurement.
{"material": "amorphous Al₄₀Ta₃₅Hf₂₅ oxide", "family": "amorphous high-κ oxides", "design": {"base": "Al", "second": "Hf", "second_percent": 25, "third": "Ta", "third_percent": 35, "fourth": null, "fourth_percent": 0, "nitrogen": 0}, "nominal_atomic_percent": {"Al": 13.45, "Hf": 8.4, "O": 66.39, "Ta": 11.76}, "method": "The learned potential PET-MAD-S 1.6 cooled 6 melts of about 100 atoms (starting temperature 4100 to 4500 K) at 90 to 99 K/ps, with its pressure corrected to DFT's, to 45% of their starting temperature, and then to 300 K in a few ps. r²SCAN+rVV10 then relaxed each glass's atoms and volume at 0 K. Springs kept the hot anions from pairing. So fast a quench leaves more disorder than a real glass has, and the composition may really crystallise or unmix. VASP then calculated the cells in r²SCAN+rVV10 at one k-point, without spin. A cell counts as relaxed if no force is over 0.15 eV/Å. A learned potential proposes how the ions follow a strain or a field, and directions in which it slides are pinned. That can leave one cell's modulus a fifth too high. The moduli are Voigt's averages, an upper bound. Neighbours are counted within 1.32 times the cation's usual distance to its three nearest anions, and their means are over the cations. The mean bond length averages each kind of bond's median. The formation energy is from the elements' crystals and molecules, whose runs had their own cutoff and k-meshes, with no correction. The electrons' responses are plain r²SCAN's. The spectrum is of independent electrons on a finer mesh, with the empty bands raised by HSE06's shift. Tauc's line is fitted where α is 30,000 to 200,000 per cm, and no gap is given where it ends well below the cells' lowest transitions. The index is at 633 nm, from ε∞ in a finite field, with that spectrum's dispersion.", "check_against_measurements": {"summary": "Against measurements on dense films and bulk glasses of oxides and oxynitrides, this method's mean error, and its root-mean-square error in a change, were: density 1% low and 5% (45 cases); Young's modulus 18% low and 21% (29 cases); index 1% high and 3% (34 cases); dielectric constant κ 3% low and 37% (76 cases); Tauc gap 13% low and 23% (31 cases, and 1 with no value). Over amorphous materials of all sorts, they were 1% high and 2% for 50 bond lengths, and 1% high and 13% for 53 coordination numbers. No formation energy or thermal conductivity was compared.", "properties": {"density": {"bar": "met", "least_change_taken_as_resolved": "12%"}, "Young's modulus": {"bar": "missed, with an error in a change of 21% (23% among films), against a bar of 11% and 64% for predicting no change", "least_change_taken_as_resolved": "26%"}, "refractive index": {"bar": "missed, with an error in a change of 4.1% among films, against a bar of 3.5% and 19% for predicting no change", "least_change_taken_as_resolved": "7%"}, "dielectric constant κ": {"bar": "missed, with an error in a change of 37% (45% among films), against a bar of 15% and 90% for predicting no change", "least_change_taken_as_resolved": "57%"}, "Tauc gap": {"bar": "missed, with an error in a change of 23%, against a bar of 9% and 39% for predicting no change", "least_change_taken_as_resolved": "26%"}, "mean bond length": {"bar": "missed, with an error in a change of 2.7% among films, against a bar of 2% and 22% for predicting no change", "least_change_taken_as_resolved": "4%"}, "mean coordination number": {"bar": "missed, with an error in a change of 13% (15% among films), against a bar of 10% and 69% for predicting no change", "least_change_taken_as_resolved": "17%"}}}, "density_g_per_cm3": {"mean": 6.822, "standard_error": 0.102, "cells": 6}, "youngs_modulus_gpa": {"mean": 125.979, "standard_error": 6.908, "cells": 6}, "refractive_index": {"mean": 1.962, "standard_error": 0.02, "cells": 4}, "static_dielectric_constant": {"mean": 13.71, "standard_error": 0.541, "cells": 4}, "tauc_gap_ev": {"mean": 5.021, "standard_error": 0.121, "cells": 4}, "mean_coordination": {"mean": 5.455, "standard_error": 0.063, "cells": 6}, "mean_bond_length_angstrom": {"mean": 1.96, "standard_error": 0.004, "cells": 6}, "formation_energy_ev_per_atom": {"mean": -3.257, "standard_error": 0.01, "cells": 6}, "reuss_lower_bound_on_youngs_modulus_gpa": 116.374, "neighbours": {"Al": {"O": {"number": 4.494, "median_distance_angstrom": 1.798}}, "Hf": {"O": {"number": 6.46, "median_distance_angstrom": 2.107}}, "O": {"Al": {"number": 0.912, "median_distance_angstrom": 1.798}, "Hf": {"number": 0.81, "median_distance_angstrom": 2.107}, "Ta": {"number": 1.04, "median_distance_angstrom": 1.988}}, "Ta": {"O": {"number": 5.845, "median_distance_angstrom": 1.988}}}, "spectrum": {"note": "Near and below the gap it includes the defect states that so fast a quench leaves.", "photon_energy_ev": [4.0, 4.5, 5.0, 5.5, 6.0, 6.5, 7.0, 7.5, 8.0], "epsilon_2": [0.0, 0.0, 0.032, 0.326, 1.188, 2.333, 3.447, 3.911, 3.989]}, "notes_on_the_results": {"remarks": ["HSE06's highest filled and lowest empty levels at Γ, which may be a defect's, lie 4.85, 4.87, 4.96, 4.77 eV apart in the cells. It puts the six levels on each side of the gap 1.12 eV further apart, on average, than r²SCAN does.", "Tauc's line is fitted to the cells' mean r²SCAN spectrum of independent electrons, raised by that much, where α is 30,000 to 200,000 cm⁻¹. α first reaches 10,000 cm⁻¹ at 5.20 eV and 100,000 cm⁻¹ at 5.85 eV.", "The cells' own indices are 1.937, 1.969, 1.927, 2.014, and those cells' mean density is 6.824 g/cm³."]}, "run_times": ["melt and quench on the learned potential PET-MAD-S 1.6 (with VASP's single points, to correct its pressure), 6 runs (96 to 104 atoms): 4,913 to 7,340 s each on 4 vCPUs (AMD EPYC).", "r²SCAN+rVV10 relaxation in VASP, 6 runs (96 to 104 atoms): 397 to 1,496 s each on 16 vCPUs (AMD EPYC, Intel Xeon).", "r²SCAN response to a field in VASP, 4 runs (98 to 104 atoms): 1,043 to 2,300 s each on 16 vCPUs (AMD EPYC, Intel Xeon).", "r²SCAN+rVV10 force constants in VASP, 4 runs (98 to 104 atoms): 430 to 864 s each on 16 vCPUs (AMD EPYC, Intel Xeon).", "r²SCAN+rVV10 elastic constants in VASP, 6 runs (96 to 104 atoms): 739 to 1,585 s each on 16 vCPUs (AMD EPYC, Intel Xeon).", "HSE06 levels in VASP, 4 runs (98 to 104 atoms): 124 to 201 s each on 16 vCPUs (AMD EPYC, Intel Xeon).", "r²SCAN optical spectrum in VASP, 4 runs (98 to 104 atoms): 492 to 1,005 s each on 16 vCPUs (AMD EPYC, Intel Xeon)."]}